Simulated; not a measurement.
{"formula": "Rb2Pu2TiSe6", "space_group": "C2/m", "property": "electric field gradients and quadrupole couplings", "method": {"name": "r²SCAN+rVV10", "program": "dft", "known_error": "In our tests on 74 crystals, none a known magnet or with a U, 83 quadrupole couplings lay typically 10% from the measured ones, but small ones can be far off, and in four salts with nearly degenerate d orbitals Fe's Mössbauer splittings were mostly 1.6 to 3 times too large."}, "notes": ["The gradients are for atoms at rest. Vzz is the tensor's principal value of largest size. A coupling is the size of eQVzz/h, for the isotope's tabulated quadrupole moment Q (Stone, IAEA, INDC(NDS)-0833, 2021). A site's number counts its element's sites in the structure's order.", "Spin–orbit coupling is left out, which can move the gradients at and beside Pu. In our tests it moved some heavy elements' by next to nothing, and Bi's in Bi₂Se₃ by over half.", "The remaining notes are on the crystal's structure and ground state.", "A partly filled 5f shell has several states in r²SCAN, and a calculation can end in one that is up to 0.1 eV per atom above the lowest, with another gap and another ranking of the magnetic orders.", "r²SCAN puts the filled 5f levels of plutonium too high and the empty ones too low, so the real gap may be much wider than r²SCAN's.", "r²SCAN+rVV10 can choose the wrong magnetic order, or give one to a crystal that really has none."], "caution": "Some of these results are doubtful; see the notes after them.", "structure": {"cell": {"a": 7.137, "b": 12.117, "c": 8.355, "beta": 107.29}, "sites": [["Rb", "4g", 0, 0.1742, 0], ["Pu", "4h", 0, 0.3328, 0.5], ["Ti", "2c", 0, 0, 0.5], ["Se", "4i", 0.2346, 0, 0.3123], ["Se", "8j", 0.22, 0.1508, 0.6905]], "relaxed_in": "r²SCAN+rVV10", "starting_structure": "a calculated one from the Alexandria database"}, "values": {"sites": {"Rb": {"Vzz_1e21_V_per_m2": -4.88, "asymmetry": 0.27, "isotope": "87Rb", "quadrupole_coupling_size_MHz": 15.7, "highest_NQR_line_MHz": 7.97}, "Pu": {"Vzz_1e21_V_per_m2": null}, "Ti": {"Vzz_1e21_V_per_m2": 0.97, "asymmetry": 0.92, "Vzz_axis": "at 39° to its shortest bond (to Se)", "isotope": "49Ti", "quadrupole_coupling_size_MHz": 5.8, "highest_NQR_line_MHz": 1.13}, "Se1": {"Vzz_1e21_V_per_m2": 6.56, "asymmetry": 0.12}, "Se2": {"Vzz_1e21_V_per_m2": 7.68, "asymmetry": 0.3}}}, "ground_state": {"method": "r²SCAN+rVV10", "program": "dft", "energy_above_hull_meV_per_atom": 48, "magnetic_order": "ferromagnetic", "kind_of_order_is_decided_in_this_method": false}, "notes_on_the_results": {"notes": ["In 10²¹ V/m², Vzz comes out as +16.3 (asymmetry 0.06) at Pu. That isn't given as a value, since the f shell may be partly filled, and this calculation can't be relied on for which of its orbitals are filled.", "The gradients are those of the magnetic state, whose order, uneven filling of the orbitals or slight distortion can give a site a gradient or an asymmetry that the structure's symmetry forbids. Where it makes a site's atoms differ, the largest is given. Vzz runs from +7.21 to +7.68 at Se2. An NQR line leaves out the hyperfine field of that order, which would split it.", "Where the asymmetry is near 1, Vzz's sign and axis say little.", "The remaining notes are on the crystal's structure and ground state.", "The ground state's moments on plutonium are the spins alone, without the orbital moments that spin–orbit coupling brings. The real moments on plutonium, and their order, may be quite different, or they may vanish.", "The magnetic order is undecided, since an order that lay near or below parallel spins in rougher runs has no final run on this structure.", "The gap depends on the magnetic order: on the k-points of the final runs in r²SCAN+rVV10, an order with opposed spins at +5.9 meV per Pu has a gap of about 0.5 eV, where the given order has none.", "A distortion to a lower symmetry strains the crystal by up to 0.4%, which is averaged out in the structure that is given."]}, "run_times": {"this_property": ["r²SCAN+rVV10 single point with electric field gradients, with its SCF unconverged (22 atoms, 315 k-points, spin-polarised): 4.1 h on 16 vCPUs (Intel Xeon).", "r²SCAN+rVV10 single point with electric field gradients, 2 runs (22 atoms, spin-polarised): 23 min (144 k-points) and 3.8 h (315 k-points) on 16 vCPUs (Intel Xeon).", "Together these used 132 vCPU-hours."]}}